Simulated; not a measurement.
{"formula": "TaNbVMo", "space_group": "F-43m", "property": "magnetic ordering temperature, exchange couplings and magnons", "method": {"name": "r²SCAN linear response, with a classical Monte Carlo", "program": "The DFT code and UppASD 6.0.2"}, "notes": ["The spins are turned slightly, with all the electrons free to relax, and the energy is mapped on E = −Σ J e·e over pairs of unit vectors, so a positive J favours parallel spins.", "The model leaves out anisotropy, which can hold a collinear order against a small gain.", "The Curie–Weiss temperature is much rougher than an ordering temperature, and can have the wrong sign where couplings compete.", "A coupling's neighbours are the number of such pairs that an atom of its first site has, on average.", "The values leave out spin–orbit coupling.", "The remaining notes are on the crystal's structure and ground state.", "r²SCAN can give a metal moments that are too large, or that the real one lacks, and can choose the wrong order."], "caution": "Some of these results are doubtful; see the notes after them.", "values": {"neel_temperature_K": null, "mean_field_temperature_K": null, "curie_weiss_temperature_K": -212, "model_keeps_the_order": false, "magnon_bandwidth_meV": null, "mean_spins_with_what_they_induce_μB": {"V": 1.61}, "chief_couplings": [{"pair": "V–V", "distance_Å": 4.53, "neighbours": 6, "spins": "parallel", "J_meV": 2.5}, {"pair": "V–V", "distance_Å": 4.53, "neighbours": 6, "spins": "opposed", "J_meV": 1.5}, {"pair": "V–V", "distance_Å": 6.41, "neighbours": 6, "spins": "opposed", "J_meV": -11.1}, {"pair": "V–V", "distance_Å": 7.85, "neighbours": 6, "spins": "parallel", "J_meV": -1.9}, {"pair": "V–V", "distance_Å": 7.85, "neighbours": 18, "spins": "67% opposed", "J_meV": 0.8}, {"pair": "V–V", "distance_Å": 9.07, "neighbours": 6, "spins": "parallel", "J_meV": -0.9}, {"pair": "V–V", "distance_Å": 9.07, "neighbours": 6, "spins": "parallel", "J_meV": 0.5}, {"pair": "V–V", "distance_Å": 10.14, "neighbours": 24, "spins": "half opposed", "J_meV": 0.5}, {"pair": "V–V", "distance_Å": 11.11, "neighbours": 8, "spins": "opposed", "J_meV": -1.3}]}, "structure": {"cell": {"a": 6.413}, "sites": [["Ta", "4a", 0, 0, 0], ["Nb", "4b", 0.5, 0.5, 0.5], ["V", "4c", 0.25, 0.25, 0.25], ["Mo", "4d", 0.75, 0.75, 0.75]], "relaxed_in": "r²SCAN", "starting_structure": "a calculated one from the Open Quantum Materials Database"}, "ground_state": {"method": "r²SCAN", "program": "dft", "energy_above_hull_meV_per_atom": 69, "magnetic_order": "antiferromagnetic"}, "notes_on_the_results": {"notes": ["In this calculation it is a metal.", "All of one atom's couplings add up to: V +67.2 meV. In such a sum each counts as positive where it favours this order. The model fades them out between 12 and 24 Å, and each sum is of the faded ones, though the chief couplings are given whole. Pairs that the crystal's symmetry relates have different couplings in this order, which no Heisenberg model on a rigid lattice would give. One cause may be that the order strains the cell, so that the pairs' lengths differ from those listed by up to 0.03 Å. The couplings are therefore averaged, and then add up to: V +76.2 meV. In the model, parallel spins lie 65 meV per spin above this order, with the structure held.", "In the model this order is stable against every small turn, so no spiral, canting or other order lies lower. That is for the averaged couplings. With those that were calculated, a small turn lowers this order's energy markedly, so a canted state or another order may lie lower.", "In a classical Monte Carlo (UppASD) it orders at 234 K, against 295 K in mean field.", "Magnons, by UppASD's linear spin-wave theory without anisotropy: their band is 100 meV wide, and long waves travel at 62 km/s. The higher magnons would be broadened by the electrons' spin flips.", "Since the couplings that were calculated leave this order far from stable, neither its ordering temperatures nor its magnons count as values.", "The response is on a k-mesh of 864 points, with a smearing of 0.1 eV.", "A metal's distant couplings converge slowly. In our test on 142 metals of up to 16 atoms, by the force theorem, a k-mesh 1.5 times as fine, with the couplings faded out by 36 Å, changed the mean-field temperature by a median 1%. It changed those stiffnesses and magnon speeds that we would give as values by a median 3%, and one in ten by over 14%, and it reversed the order's stability against small turns in 9 of the metals.", "The remaining notes are on the crystal's structure and ground state.", "In its magnetic order, a distortion strains the crystal by up to 0.3%, which is averaged out in the structure that is given."]}, "run_times": {"this_property": ["r²SCAN single point (8 atoms, 108 k-points, spin-polarised, light settings): 8 s on 4 vCPUs (Intel Xeon).", "r²SCAN single point with exchange couplings (8 atoms, 864 k-points, spin-polarised): 16 min on 16 vCPUs (Intel Xeon).", "UppASD, classical Heisenberg Monte Carlo temperature scan with the model's ground state and spin waves (2 spins and 922 couplings per cell, supercells of some thousands of spins): 6.3 min on 2 vCPUs (AMD EPYC).", "Together these used 4.5 vCPU-hours."]}}